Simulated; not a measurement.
{"formula": "FeThBr", "space_group": "P-3m1", "property": "magnetic ground state among collinear orders", "method": {"name": "r²SCAN+rVV10", "program": "dft", "known_error": "On oxides and halides that come out as metals without a U in our tests, it told rightly whether a magnet has a net moment or is an antiferromagnet in 25 of 44, and gave moments to 32 of 38 that have no magnetic order. Its competing phases and elements may have used any of our builds. Put on one zero, their energies agreed within 0.13 meV per atom in nine of ten, but about one magnetic run in fifty ended in another state."}, "notes": ["The moments are spins alone, and a site's is that within a sphere whose radius is about 0.4 of its atom's shortest bond.", "The values with spin–orbit coupling rest on a further run, with no atom moved and the spins started along c. All the others leave it out.", "The polarisation is averaged over about 0.1 eV.", "Moments that are too large can reverse the polarisation's sign, as they do in iron.", "In our tests, without rVV10, r²SCAN made most magnetic metals' net moments too large, a few by over half. A weak moment can be several times too large, and even a large one may not be real.", "Without a U, r²SCAN+rVV10 can turn an insulating oxide or halide with moments into a metal."], "caution": "Some of these results are doubtful; see the notes after them.", "values": {"magnetic_order": "ferromagnetic", "kind_of_order_is_decided_in_this_method": false, "net_moment_μB_per_formula_unit": 1.05, "magnetisation_T": 0.15, "site_moments_μB": {"Fe": 2.21, "Th": -0.35}, "spin_polarisation_at_fermi_level_percent": 4, "with_spin_orbit": {"sizes_of_spin_moments_μB": {"Fe": 2.21, "Th": 0.33}, "net_spin_moment_μB_per_formula_unit": 1.09}, "without_it_on_the_same_k_points": {"sizes_of_spin_moments_μB": {"Fe": 2.21, "Th": 0.35}, "net_spin_moment_μB_per_formula_unit": 1.04}, "list_of_orders": [{"order": "spins opposed in none of the Fe–Fe pairs at 2.39 Å, none at 4.74 Å and all at 10.80 Å", "energy_meV_per_magnetic_atom": 0.0}, {"order": "parallel spins", "energy_meV_per_magnetic_atom": 0}, {"order": "spins opposed in 1/3 of the Fe–Fe pairs at 2.39 Å, all at 4.74 Å and 1/3 at 10.80 Å", "energy_meV_per_magnetic_atom": 79}, {"order": "spins opposed in 1/3 of the Fe–Fe pairs at 2.39 Å, all at 4.74 Å and 2/3 at 10.80 Å", "energy_meV_per_magnetic_atom": 79}, {"order": "spins opposed in all of the Fe–Fe pairs at 2.39 Å, all at 4.74 Å and none at 10.80 Å (1.0 μB on Fe)", "energy_meV_per_magnetic_atom": 428}]}, "structure": {"cell": {"a": 4.093, "c": 10.893}, "sites": [["Fe", "2d", "1/3", "2/3", 0.0166], ["Th", "2c", 0, 0, 0.1717], ["Br", "2d", "1/3", "2/3", 0.6404]], "relaxed_in": "r²SCAN+rVV10", "starting_structure": "a calculated one from the Alexandria database"}, "ground_state": {"method": "r²SCAN+rVV10", "program": "dft", "energy_above_hull_meV_per_atom": 0}, "notes_on_the_results": {"notes": ["By their coarse meshes of k-points, the list's energies can be several meV off.", "The magnetic order is undecided, since the lowest states are too close to rank with confidence. The values are for one of them. The opposed moments on Th are too small to count in the order's name, and over 0.5 μB they would make it ferrimagnetic.", "This is the lowest state found from 20 collinear starts. The list's distances and energies, per Fe, are from rougher runs with fewer k-points, on the structure relaxed from parallel spins. The list leaves out further states, from +102 up.", "The majority spin has a gap of 0.11 eV, with the Fermi level within 0.05 eV of its upper edge."]}}